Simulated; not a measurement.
{"formula": "PdO2", "space_group": "P6_3mc", "property": "refractive index and optical absorption", "method": {"name": "r²SCAN+rVV10 by independent particles, moved to HSE06's gap, without excitons, local fields, phonons or spin–orbit coupling", "program": "dft", "known_error": "In our tests on 54 crystals with direct gaps over 1.2 eV, it missed the refractive index measured below the gap by 3% on average, while Abbe numbers were about a quarter too high, and absorption near the edge was often only half the measured."}, "notes": ["Local fields would lower the index and the absorption most for light polarised perpendicular to its layers. In our tests on four layered semiconductors, that index less the one within the layers was 0.2 to 0.6 too high, so a large birefringence may be half the real one, and a small one many times too small or of the wrong sign.", "If this gap lies between the filled and the empty d levels of Pd, excitations within that shell can absorb light far below it.", "The onsets share the error of HSE06's gap. We have no test on such crystals, and in our tests on nine compounds of Pd, Pt or Ir without moments, none an oxide, fluoride or chloride, HSE06 missed the measured gap by 0.3 eV on average, either way.", "Coordinates of k are in the reciprocal axes of the conventional cell.", "The remaining notes are on the crystal's structure and ground state.", "In our tests on compounds of Rh, Ir, Pd, Pt or Au with oxygen or a halogen, the gap in r²SCAN+rVV10 was typically 30 to 50% narrower than HSE06's, which may itself be too wide."], "caution": "The crystal's structure or ground state is in some doubt; see the notes after the results.", "structure": {"cell": {"a": 3.049, "c": 8.374}, "sites": [["Pd", "2b", "1/3", "2/3", 0], ["O", "2a", 0, 0, 0.1157], ["O", "2b", "1/3", "2/3", 0.3844]], "relaxed_in": "r²SCAN+rVV10", "starting_structure": "a calculated one from the Alexandria database"}, "values": {"refractive_index_at_long_wavelengths": 2.95, "electronic_permittivity": 8.69, "refractive_index_at_589_nm": 3.24, "refractive_index_at_589_nm_by_polarisation": {"across c": 3.48, "along c": 2.71}, "birefringence_at_long_wavelengths": 0.674, "birefringence_at_589_nm": 0.768, "abbe_number": 7.9, "onset_of_direct_absorption_at_1_per_μm_eV": 2.95, "onset_above_band_gap_eV": 0.36, "onset_of_direct_absorption_at_10_per_μm_eV": 3.24, "direct_absorption_at_589_nm_per_μm": 0, "efficiency_of_an_ideal_solar_cell_0.5_μm_thick_by_direct_absorption_percent": 4.4}, "ground_state": {"method": "r²SCAN+rVV10", "program": "dft", "energy_above_hull_meV_per_atom": 32, "magnetic_order": "none"}, "notes_on_the_results": {"notes": ["Every transition is moved up by 1.24 eV, which makes the least direct gap 2.95 eV, as in HSE06. The band gap in HSE06 is 2.59 eV, and without phonons nothing is absorbed between the two.", "The transition across r²SCAN+rVV10's least direct gap, at a point near k = (0.27, 0, 0), is weak: its Kane energy 2|p|²/m is 0.33 eV, as a mean over polarisations (0.00 across c and 1.0 along c). The first transition at that point whose mean Kane energy is 1 eV or more lies 1.54 eV higher.", "Some polarisation reaches 1 per μm at 2.95 eV, and at 3.14 eV all of them do, a spread of 0.19 eV. By axis, it is first reached at 3.14 eV across c and 2.95 eV along c.", "Up to 10 eV, the mean ε₂, smoothed by 0.1 eV, has peaks of 17 at 4.4 eV, 7.7 at 7.3 eV and 2.1 at 9.4 eV.", "Sunlight (AM1.5G) offers 5.2 mA/cm² above the band gap of 2.59 eV, of which a film 500 nm thick on a mirror, with no reflection at its front, absorbs 2.1 by direct transitions. With only the radiative loss of a perfect absorber with that gap, a film's efficiency would be 4.4%. With so indirect a gap a real film also absorbs with a phonon's help, as silicon does, and could be far more efficient.", "The remaining notes are on the crystal's structure and ground state.", "The crystal lies 32 meV per atom above another structure of this formula, one built by analogy with a form of PtO₂, in space group Pnnm."]}, "run_times": {"this_property": ["HSE06 single point with band energies (6 atoms, 324 k-points, bands at 5 k-points): 22 s on 16 vCPUs (AMD EPYC).", "r²SCAN+rVV10 single point with independent-particle optics (6 atoms, 324 k-points, 57 bands, k·p interpolation between the k-points): 25 s on 4 vCPUs (AMD EPYC).", "r²SCAN+rVV10 single point with independent-particle optics (6 atoms, 324 k-points, 1 k-point for the optics, 19 empty bands): 8 s on 4 vCPUs (AMD EPYC).", "Together these used 8.1 vCPU-minutes."]}}